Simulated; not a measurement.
{"formula": "MnAs2", "space_group": "C2/m", "property": "orbital make-up of the electronic states", "method": {"name": "r²SCAN, with Löwdin's projections of the states", "program": "our DFT code", "known_error": "In our tests on 61 crystals, our DFT code and VASP agreed within 0.05 eV on a centre and 1 point on a share nine times in ten, but another choice of orbitals often changes a share by 10 to 60% of itself, and typically moves a centre by 0.1 eV, or by 0.3 for an early metal's d and 0.7 for a metal's p."}, "notes": ["Our DFT code projects the states on free atoms' orbitals, made orthogonal by Löwdin's method, and our own script averages over energy, so counts and shares are approximate.", "A shell's centre is the mean energy of the middle 80% of its filled states, over all its element's atoms, and its marks are the means around their 10% and 90% points. Its count includes its share of the bonds, so a formally empty shell has one too.", "Energies are from the Fermi level, and states are counted down to −12 eV, or −17 for As 4s and As 4p. A shell may have gaps between its marks, so its centre is a mean and needn't be a level. Weight in a distant band can pull a mark far out, and the centre too.", "Densities of states are of both spins, and are converged to about 5%, except beside narrow peaks and in dips. Those at the Fermi level are averaged over about 0.1 eV, so beside a steep edge they take in its tail.", "The rest of the states lies in shells that aren't named, such as most elements' outer s, or in no orbital, as between the atoms. Most metals' empty p shells aren't projected on, so their neighbours' counts and shares take in part of that weight.", "The remaining notes are on the crystal's structure and ground state.", "r²SCAN can give a metal moments that are too large, or that the real one lacks, and can choose the wrong order.", "r²SCAN's large moments on Mn made several metals' volumes over 5% too large in our tests."], "caution": "The crystal's structure or ground state is in some doubt; see the notes after the results.", "structure": {"cell": {"a": 9.337, "b": 3.409, "c": 7.453, "beta": 120.87}, "sites": [["Mn", "4i", 0.1568, 0, 0.1947], ["As", "4i", 0.1508, 0, 0.5356], ["As", "4i", 0.4055, 0, 0.0987]], "relaxed_in": "r²SCAN", "starting_structure": "a calculated one from the Alexandria database"}, "values": {"filled_shells": {"Mn 3d": {"electrons_per_atom": 5.7, "centre_eV": -2.75, "lower_mark_eV": -4.6, "upper_mark_eV": -0.8}, "As 4s": {"electrons_per_atom": 1.8, "centre_eV": -10.92, "lower_mark_eV": -13.5, "upper_mark_eV": -4.7}, "As 4p": {"electrons_per_atom": 3.5, "centre_eV": -3.65, "lower_mark_eV": -7.9, "upper_mark_eV": -0.9}}, "states_at_the_fermi_level_per_eV_per_atom": 0.34, "mean_states_per_eV_per_atom_in_ranges_from_the_fermi_level": {"−1.5 to 0 eV": 0.57, "−0.3 to 0 eV": 0.4, "0 to 0.3 eV": 0.34, "0 to 1.5 eV": 0.49}, "shares_at_the_fermi_level_percent": {"As 4p": 46, "Mn 3d": 46, "As 4s": 4, "the rest": 4}, "states_at_the_fermi_level_per_eV_per_atom_of_its_element": {"Mn 3d": 0.47, "As 4s": 0.021, "As 4p": 0.24}}, "ground_state": {"method": "r²SCAN", "program": "our DFT code", "energy_above_hull_meV_per_atom": 209, "magnetic_order": "antiferromagnetic", "kind_of_order_is_decided_in_this_method": false}, "notes_on_the_results": {"notes": ["Within 1.5 eV of the Fermi level the density of states, per eV and atom and averaged over about 0.1 eV, is highest (0.70) at −1.00 eV. Within 1.5 eV of the Fermi level it is lowest (0.33) at +0.10 eV.", "The remaining notes are on the crystal's structure and ground state.", "Another structure of this formula, one built by analogy with a form of FeAs₂, in space group Pnnm, lies 188 meV per atom below the crystal.", "The magnetic order is undecided, since the lowest states are too close to rank with confidence.", "Against the structure on which the magnetic orders were first compared, the lowest one's relaxation strains the crystal by up to 1.7% and shifts atoms by up to 0.05 Å."]}, "run_times": {"this_property": ["Our DFT code, r²SCAN single point with density of states (12 atoms, 363 k-points, 2,646-point k-mesh for the density of states, spin-polarised): 2.8 min on 16 vCPUs (Intel Xeon)."]}}